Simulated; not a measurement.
{"formula": "Y4Ge3", "space_group": "I-43d", "property": "surface energy and work function", "of": {"face": "(2 1 1)", "terminations": ["half a plane of Y, with Y at 0.47 Å and Ge at 0.92 Å beneath it as cut", "half a plane of Y, with Y at 0.40 Å and Ge at 1.34 Å beneath it as cut"]}, "method": {"name": "r²SCAN on a slab", "program": "dft", "known_error": "In our r²SCAN tests, work functions were 0.2 eV too low on average and up to 0.7 (37 faces of 16 crystals), and five elements' mean surface energies within 21% of measurement; compounds' are untested."}, "notes": ["The surface stress is rough: in our test on one face of a metal, it went from 0.8 to 1.9 N/m with the mesh and the thickness.", "The cut leaves half of one plane on each side, and a face that ends in a whole plane can have very different values.", "The cut breaks 20.9 Y–Ge (2.89 to 3.25 Å) and 9.4 Y–Y (3.47 Å) bonds per nm², for the two new faces together.", "The slab's two sides differ, so its energy and stress are their means, and any pair of numbers is in the order of the terminations.", "The slab is bare and stoichiometric. A learned potential (PET-OMat) chose its cut and starting positions, from which r²SCAN relaxed it, with its middle held. A reconstruction may have been missed, and no other thickness was tried."], "values": {"mean_surface_energy_J_per_m2": 1.34, "work_function_eV": [2.95, 2.67], "mean_tensile_surface_stress_averaged_over_directions_N_per_m": 0.6, "outer_atoms_move_out_from_slab_middle_A": [{"Y": -0.27}, {"Y": -0.33}]}, "structure": {"cell": {"a": 8.847}, "sites": [["Y", "16c", 0.0648, 0.0648, 0.0648], ["Ge", "12a", 0.375, 0, 0.25]], "relaxed_in": "r²SCAN", "starting_structure": "a calculated one from the Alexandria database", "slab": {"atoms": 42, "thickness_A": 10.8, "surface_cell": {"a": 7.66, "b": 12.51, "gamma": 90.0}}}, "ground_state": {"method": "r²SCAN", "program": "dft", "energy_above_hull_meV_per_atom": 0, "magnetic_order": "none"}, "notes_on_the_results": {"notes": ["Another cut of this face gives 1.31 J/m², as the mean of its two sides."]}, "run_times": {"this_property": ["The learned potential PET-OMat, first guess at the structure, which DFT may not use (14 atoms): 16 s on 4 vCPUs (Intel Xeon).", "The learned potential PET-OMat, screening and relaxations of candidate slabs, 3 runs (at most 112 atoms): from 60 s (1 face) to 3.7 min (8 faces) on 16 vCPUs (AMD EPYC), summing to 5.9 min.", "r²SCAN relaxation in a fixed cell, 7 runs (cell with vacuum): from 61 s (42 atoms, 15 k-points, 5 steps) to 3.9 min (56 atoms, 15 k-points, 5 steps) on 16 vCPUs (AMD EPYC), summing to 15 min.", "r²SCAN single point, 9 runs: from 59 s (42 atoms, 40 k-points, cell with vacuum) to 4.6 min (56 atoms, 32 k-points, cell with vacuum) on 16 vCPUs, summing to 20 min.", "r²SCAN single point (42 atoms, 40 k-points, cell with vacuum): 6 s on one H100 GPU.", "r²SCAN single point (14 atoms, 735 k-points): 3.2 min on 4 vCPUs (Intel Xeon 6975P-C).", "r²SCAN single point with band energies (42 atoms, 49 k-points, bands at 16 k-points, cell with vacuum): 1.8 min on 16 vCPUs (AMD EPYC).", "Together these used 12 vCPU-hours and 6 s of an H100.", "These runs were for 7 cuts of its faces together."]}}